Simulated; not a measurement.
{"formula": "RuAl", "space_group": "Pm-3m", "property": "surface energy and work function", "of": {"face": "(1 1 1)", "termination": "half a plane of Ru, with Al at 0.86 Å beneath it as cut"}, "method": {"name": "r²SCAN on a slab", "program": "dft", "known_error": "In our r²SCAN tests, work functions were 0.2 eV too low on average and up to 0.7 (37 faces of 16 crystals), and five elements' mean surface energies within 21% of measurement; compounds' are untested."}, "notes": ["The surface stress is rough: in our test on one face of a metal, it went from 0.8 to 1.9 N/m with the mesh and the thickness.", "The cut leaves half of one plane on each side, and a face that ends in a whole plane can have very different values.", "The cut breaks 38.9 Ru–Al (2.58 Å), 19.5 Al–Al (2.98 Å) and 19.5 Ru–Ru (2.98 Å) bonds per nm², for the two new faces together.", "The slab is bare and stoichiometric. A learned potential (PET-OMat) chose its cut and starting positions, from which r²SCAN relaxed it. A reconstruction may have been missed, and no other thickness was tried."], "values": {"surface_energy_J_per_m2": 2.88, "work_function_eV": 4.78, "tensile_surface_stress_averaged_over_directions_N_per_m": 1.3, "outer_atoms_move_out_from_slab_middle_A": {"Ru": -0.45}}, "structure": {"cell": {"a": 2.982}, "sites": [["Ru", "1a", 0, 0, 0], ["Al", "1b", 0.5, 0.5, 0.5]], "relaxed_in": "r²SCAN", "starting_structure": "a measured one from the Crystallography Open Database", "slab": {"atoms": 36, "thickness_A": 15.5, "surface_cell": {"a": 4.22, "b": 7.3, "gamma": 90.0}}}, "ground_state": {"method": "r²SCAN", "program": "dft", "energy_above_hull_meV_per_atom": 0, "magnetic_order": "none"}, "notes_on_the_results": {"notes": ["Another cut of this face gives 3.11 J/m², as the mean of its two sides."]}, "run_times": {"this_property": ["The learned potential PET-OMat, screening and relaxations of candidate slabs, 3 runs (at most 112 atoms): from 16 s (1 face) to 45 s (7 faces) on 16 vCPUs, summing to 84 s.", "r²SCAN relaxation in a fixed cell, 4 runs (cell with vacuum): from 15 s (14 atoms, 117 k-points, 3 steps) to 2.2 min (36 atoms, 45 k-points, 7 steps) on 16 vCPUs, summing to 4.1 min.", "r²SCAN single point, 4 runs (cell with vacuum): from 8 s (18 atoms, 169 k-points) to 38 s (36 atoms, 104 k-points) on 16 vCPUs, summing to 92 s.", "r²SCAN single point, 4 runs: from 5 s (4 atoms, 3,718 k-points) to 39 s (4 atoms, 3,952 k-points) on 4 vCPUs (AMD EPYC), summing to 63 s.", "Together these used 1.9 vCPU-hours.", "These runs were for 4 cuts of its faces together."]}}